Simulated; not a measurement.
{"step": "the O vacancy + H₂ → 2 H on its cations", "site": "a vacancy of O", "place": "4.8 Å into the amorphous Al₂O₃ from interface 1, the Ga face, (0001), of Al₀.₂₅Ga₀.₇₅N under Al₂O₃", "stack": "Al₂O₃ on Al₀.₂₅Ga₀.₇₅N(0001)", "series": ["the reactions of one O vacancy (at O207, a vacancy of O) in a stack of Al₂O₃ on Al₀.₂₅Ga₀.₇₅N(0001), by the reagent", "the step the O vacancy + H₂ → 2 H on its cations, at the O vacancy of amorphous Al₂O₃ in a stack of Al₂O₃ on Al₀.₂₅Ga₀.₇₅N(0001), by its depth at interface 1, the Ga face, (0001), of Al₀.₂₅Ga₀.₇₅N under Al₂O₃", "the O vacancy + H₂ → 2 H on its cations, at the vacancy that O207 leaves in a stack of Al₂O₃ on Al₀.₂₅Ga₀.₇₅N(0001), and in stacks of the same bonding, by the channel's share of Al"], "model": "The clean cell has 285 atoms and is 11.5 × 11.5 Å in the plane. It repeats 13 Å of Al₀.₂₅Ga₀.₇₅N and 11 Å of amorphous Al₂O₃, with no vacuum. The cell is a periodic stack of 13 Å of Al₀.₂₅Ga₀.₇₅N(0001), at GaN's r²SCAN lattice in the plane, and 11 Å of amorphous Al₂O₃, of about 3.2 g/cm³. The alloy's Al atoms lie at random, while its band edges are those of an ordered crystal. The channel's two faces have 12 N–Al, 10 Ga–O, 4 Al–O, 3 N–H and 1 Ga–H bonds. The film has just enough oxygen to close every shell. The learned potentials NEP89 and PET-MAD melted the film and cooled it over about 110 ps, with restraints that kept the faces' chosen bonds, the layers and a small dipole, and hindered its crystallising. It was chosen from several such quenches for a clean gap and a weak field in the channel, in r²SCAN, as Al₂O₃ on GaN(0001), whose elements were then changed. r²SCAN made and undid 24 defects in it, to let it settle, and relaxed its atoms and its period. A real interface has many local structures, and this is only one model. The disorder of so small a cell leaves a built-in field of about 0.6 V/nm in the film, in HSE06, which shifts its levels with depth. The Al₂O₃ has partly ordered, following the crystal, with its O in five planes, so it is no true glass, though its band edges are taken as the glass's.", "method": "Plane-wave PAW DFT in our DFT code, with waves that fade out about a cutoff of 510 eV and end at 561, the one k-point (¼, ¼, ¼) and 0.01 eV of Gaussian smearing. A model of springs sketched routes for this step, with its possible partners and the sides from which they meet. A learned potential followed those, and proposed 4 routes. The meta-GGA r²SCAN took a single point at each one's top, and relaxed the ends of the lowest 3, with all atoms free in a fixed lattice. It ran a climbing-image nudged elastic band of five inner images on 1 of them. The screened hybrid HSE06 then relaxed that route's ends and band again. The values in the double range-separated hybrid HISS are single points on HSE06's structures. The values in r²SCAN+rVV10 and the GGA RPBE are single points on r²SCAN's structures. The periodic images of each stage's fitted dipole are removed by this study's own model of layered dielectrics. Every functional's start, top and end were solved with a search for lower electronic states. This is one step at one site of one model, and another mechanism can be lower. The energies have no vibrations, tunnelling or temperature.", "known_errors": "Against 10 measured activation energies of H₂'s reaction with dangling bonds and of the H's loss, with zero-point terms, HSE06 was 0.35 eV off on average (16% of their size). That missed our marks, but beat predicting no change between like cases. The others' mean misses were: HISS 0.36 eV (17%), r²SCAN 0.39 eV (18%). At the Si and Ge of a channel, its barriers counted from H₂ in the gas were on average 0.33 eV too low (21%), and its energies to free an H atom 0.48 eV too high (18%). Some of the measured barriers count from H₂ dissolved in the oxide, which could move that first error by 0.1 eV (6%) either way. Those are all in Si, SiGe, SiC or SiO₂, and no other material's, passivant's or step's energy was checked. In 162 cases drawn at random, a wider search from another seed found a top over 0.1 eV lower in r²SCAN for 11, by up to 1.05 eV (65% of its barrier). In 124 cases, VASP's r²SCAN barrier on the same structures differed by 0.01 eV on average (0.9%). A site alone was relaxed once from the clean stack's structure, with no search for lower forms. ", "notes": ["In HSE06 the program warned that an end may lie above its minimum, which would make the barrier from it too low.", "In HSE06 the path passes a well of at least 0.21 eV, so it is more than one step, and only one of its tops was climbed.", "In HSE06 the path dips at least 0.21 eV under its start on that side of the top, so the barrier from that dip is higher.", "In r²SCAN another route's end, with the products placed otherwise, lies 0.07 eV under this one's, so the barrier from there is that much higher."], "conventions": "The reaction energy is the end's less the start's. Each is this route's own local minimum, with the reactants or the products side by side, and their lowest form can lie well under it. Atoms keep their numbers in the clean stack, but for added ones and the site's own H, which follow those, and z runs across the layers. Each near atom is given in one periodic image, so a bond may cross the cell's edge. An IAO charge is an atom's charge in our DFT code's intrinsic atomic orbitals.", "bonds_in_HSE06": {"broken": ["Al196–O234", "H286–H287"], "formed": ["Al174–H286", "Al174–H287", "Al178–H286", "Al218–H287"]}, "barrier_eV": {"HSE06": 0.52, "HISS": 0.5, "r²SCAN": 0.72, "r²SCAN+rVV10": 0.72, "RPBE": 0.79}, "reverse_barrier_eV": {"HSE06": 1.81, "HISS": 1.99, "r²SCAN": 2.09, "r²SCAN+rVV10": 2.06, "RPBE": 1.86}, "reaction_energy_eV": {"HSE06": -1.29, "HISS": -1.49, "r²SCAN": -1.37, "r²SCAN+rVV10": -1.34, "RPBE": -1.08}, "agreement_of_the_functionals": {"spread_of_the_barrier": "0.29 eV, or 56% of HSE06's barrier", "all_give_the_reaction_energy_one_sign": true}, "paths": {"HSE06": {"distance_along_it_angstrom": [0.0, 1.63, 3.03, 4.56, 5.65, 6.66, 7.66], "uncorrected_energy_eV": [0.0, -0.21, 0.01, 0.52, -0.54, -1.09, -1.29], "lengths_angstrom": {"Al174–H286": [2.3, 2.31, 2.25, 2.41, 2.2, 1.87, 1.91], "Al174–H287": [2.67, 2.62, 2.26, 1.86, 1.64, 1.69, 1.73], "Al178–H286": [2.3, 2.98, 2.45, 1.7, 1.63, 1.59, 1.61], "Al196–O234": [2.18, 2.17, 2.36, 2.26, 2.32, 2.42, 2.52], "Al218–H287": [3.77, 3.54, 2.82, 1.91, 1.64, 1.67, 1.69], "H286–H287": [0.77, 0.76, 0.75, 1.0, 1.91, 2.02, 2.13]}}, "r²SCAN": {"distance_along_it_angstrom": [0.0, 0.58, 1.25, 1.81, 2.55, 3.39, 4.1], "uncorrected_energy_eV": [0.0, 0.13, 0.49, 0.72, -0.55, -1.31, -1.37], "lengths_angstrom": {"Al174–H286": [2.31, 2.37, 2.42, 2.32, 2.35, 2.17, 1.89], "Al174–H287": [2.67, 2.39, 2.06, 1.9, 1.85, 1.75, 1.72], "Al178–H286": [2.31, 2.24, 2.11, 2.0, 1.9, 1.69, 1.61], "Al196–O234": [2.17, 2.25, 2.26, 2.21, 2.16, 2.21, 2.51], "Al218–H287": [3.76, 3.3, 2.8, 2.42, 1.9, 1.73, 1.69], "H286–H287": [0.76, 0.76, 0.78, 0.98, 1.78, 2.24, 2.12]}}}, "hydrogen's_vibrations_in_r²SCAN": {"moving_atoms_with_all_others_held": ["H286", "H287"], "harmonic_modes_per_cm": {"start": [431, 689, 844, 876, 1286, 3949], "top": ["630i", 647, 1081, 1168, 1476, 1689], "end": [663, 860, 922, 1031, 1820, 1939]}, "zero_point_energy_to_add_eV": {"barrier": {"H": -0.125, "D": -0.088}, "reverse_barrier": {"H": -0.073, "D": -0.051}, "reaction_energy": {"H": -0.052, "D": -0.037}}}, "rates": {"about": "Estimates as (kT/h) exp(−barrier/kT), with any zero-point term above, and with no entropy or tunnelling. They are for atoms that already lie as at that end, so the supply of a reactant isn't in them. A barrier under 0.15 eV has none, nor has a path with no top between its ends, or an end that is held or that lies over a dip. The isotope ratio is from the harmonic partition functions of the modes above. An error of 0.1 eV is a factor of 18 at 125 °C, and of 6 at 400 °C.", "forward at 125 °C": {"log10_per_second": {"r²SCAN": 5.4, "r²SCAN+rVV10": 5.4, "RPBE": 4.5}, "spread_in_decades": 0.9, "rate_over_that_with_D_for_every_moving_H": 3.6}, "forward at 400 °C": {"log10_per_second": {"r²SCAN": 8.7, "r²SCAN+rVV10": 8.7, "RPBE": 8.2}, "spread_in_decades": 0.5, "rate_over_that_with_D_for_every_moving_H": 2.4}, "reverse at 125 °C": {"log10_per_second": {"HSE06": -9.1, "HISS": -11.3, "r²SCAN": -12.6, "r²SCAN+rVV10": -12.2, "RPBE": -9.7}, "spread_in_decades": 3.5, "rate_over_that_with_D_for_every_moving_H": 2.0}, "reverse at 400 °C": {"log10_per_second": {"HSE06": 0.1, "HISS": -1.2, "r²SCAN": -2.0, "r²SCAN+rVV10": -1.7, "RPBE": -0.2}, "spread_in_decades": 2.1, "rate_over_that_with_D_for_every_moving_H": 1.7}}, "electrons_in_HSE06": {"gap of Al₀.₂₅Ga₀.₇₅N, eV": 3.71, "start": {"iao_charges": {"H286": 0.08, "H287": 0.02, "Al174": 1.01, "Al218": 1.03, "Al178": 1.14}, "localised orbitals over the valence edge of Al₀.₂₅Ga₀.₇₅N": [{"eV": 0.59, "spin": "both", "filling": 1.0, "largest_shares": {"Al218": 0.22, "Al174": 0.21, "Al178": 0.14, "O281": 0.05}}, {"eV": 5.23, "spin": "both", "filling": 0.0, "largest_shares": {"Al178": 0.17, "Al174": 0.16, "Al218": 0.08, "O175": 0.04}}]}, "top": {"iao_charges": {"H286": -0.19, "H287": -0.01, "Al174": 1.04, "Al218": 1.07, "Al178": 1.24}, "localised orbitals over the valence edge of Al₀.₂₅Ga₀.₇₅N": [{"eV": 1.87, "spin": "both", "filling": 1.0, "largest_shares": {"H286": 0.26, "H287": 0.16, "Al174": 0.12, "Al218": 0.12}}]}, "end": {"iao_charges": {"H286": -0.27, "H287": -0.28, "Al174": 1.22, "Al218": 1.29, "Al178": 1.23}, "localised orbitals over the valence edge of Al₀.₂₅Ga₀.₇₅N": [{"eV": -0.07, "spin": "both", "filling": 1.0, "largest_shares": {"O217": 0.44, "H286": 0.19, "O197": 0.07}}]}}, "ends_in_HSE06": {"start": [{"atom": "H286", "bonds_angstrom": {"H287": 0.769}}, {"atom": "H287", "bonds_angstrom": {"H286": 0.769}}, {"atom": "Al174", "bonds_angstrom": {"O217": 1.712, "O169": 1.783, "O206": 1.804}, "bond_angles_degrees": [99.4, 104.6, 111.7]}, {"atom": "Al218", "bonds_angstrom": {"O278": 1.742, "O274": 1.828, "O175": 1.835}, "bond_angles_degrees": [102.2, 109.0, 111.1]}, {"atom": "Al178", "bonds_angstrom": {"O197": 1.742, "O170": 1.783, "O281": 1.803}, "bond_angles_degrees": [97.1, 104.3, 136.8]}], "end": [{"atom": "H286", "bonds_angstrom": {"Al178": 1.613, "Al174": 1.915}, "bond_angles_degrees": [133.4]}, {"atom": "H287", "bonds_angstrom": {"Al218": 1.691, "Al174": 1.733}, "bond_angles_degrees": [147.3]}, {"atom": "Al174", "bonds_angstrom": {"O217": 1.705, "H287": 1.733, "O206": 1.787, "O169": 1.791, "H286": 1.915}}, {"atom": "Al218", "bonds_angstrom": {"H287": 1.691, "O278": 1.724, "O175": 1.777, "O274": 1.78}, "bond_angles_degrees": [89.4, 104.8, 109.1, 115.7, 117.4, 120.5]}, {"atom": "Al178", "bonds_angstrom": {"H286": 1.613, "O197": 1.732, "O170": 1.748, "O281": 1.828}, "bond_angles_degrees": [90.7, 99.0, 102.3, 112.7, 119.3, 130.5]}]}, "near_atoms_in_HSE06_angstrom": {"start": {"H287": [-1.58, -0.37, -1.51], "H286": [-1.72, -0.95, -1.03], "Al174": [0.26, -1.76, -0.18], "Al218": [1.72, 0.75, -0.1], "Al178": [-1.19, 0.97, 0.12], "O281": [-0.6, 1.58, 1.71], "O217": [-1.34, -2.12, 0.32], "O206": [0.25, -2.01, -1.96], "O197": [-1.38, 1.59, -1.49], "O278": [2.02, 1.08, -1.79], "Al273": [-0.24, 0.16, 2.9], "O274": [1.74, 2.43, 0.62], "O215": [1.55, 0.52, 2.6], "O175": [3.1, -0.26, 0.56], "O205": [-0.49, -1.64, 2.75], "O170": [-2.86, 0.59, 0.64], "O169": [1.13, -3.07, 0.67], "Al276": [-1.34, -1.77, -2.84], "O177": [2.94, -1.43, -1.75], "Al241": [2.88, -0.62, 2.29], "Al194": [1.9, 2.36, 2.53], "Al224": [0.75, -2.98, 2.6], "Al262": [-4.06, -0.7, 0.27], "O154": [-1.96, -0.27, -3.63], "Al209": [-2.24, -3.45, -0.3], "Al275": [-3.12, 1.07, -2.79], "O234": [-2.53, -2.82, -2.03], "O267": [-4.13, -0.58, -1.66], "Al240": [-3.38, 1.01, 2.33], "O233": [-3.86, -2.48, 0.17], "Al255": [4.32, -0.94, -0.64], "Al196": [-1.67, -4.59, -2.97]}, "top, those over 0.1 Å from the start": {"H287": [0.0, 0.0, 0.0], "H286": [-0.97, 0.19, -0.12], "Al174": [0.35, -1.82, -0.17], "Al218": [1.8, 0.63, -0.12], "Al178": [-1.6, 1.74, 0.2], "O281": [-0.59, 1.54, 1.84], "O217": [-1.24, -2.17, 0.33], "O197": [-1.63, 1.73, -1.59], "O274": [1.66, 2.35, 0.58], "O175": [3.21, -0.26, 0.6], "O170": [-3.12, 0.9, 0.72], "O169": [1.15, -3.17, 0.71], "Al194": [1.76, 2.32, 2.46], "Al262": [-3.99, -0.61, 0.26], "Al209": [-2.14, -3.48, -0.3], "Al240": [-3.5, 0.98, 2.47]}, "end, those over 0.1 Å from the start": {"H287": [0.76, -0.35, 0.28], "H286": [-1.15, -0.49, -0.64], "Al174": [0.07, -1.88, -0.14], "Al218": [1.93, 0.83, -0.06], "Al178": [-1.5, 0.95, -0.01], "O281": [-0.65, 1.49, 1.52], "O217": [-1.37, -2.37, 0.63], "O197": [-1.53, 1.66, -1.59], "O170": [-3.1, 0.7, 0.65], "Al209": [-2.35, -3.47, -0.27], "O234": [-2.54, -2.61, -1.87], "O233": [-3.94, -2.47, 0.24]}}, "run_times": ["r²SCAN relaxation in our DFT code (285 atoms): 55 s on 16 vCPUs (AMD EPYC).", "r²SCAN single point with a search for lower states in our DFT code, 5 runs (284 to 286 atoms): 111 to 540 s each on 16 vCPUs (AMD EPYC, Intel Xeon).", "sketches of the reaction's routes from a model of springs: 6 s on 2 vCPUs (AMD EPYC).", "searches for saddles and their ends with a learned potential, and not DFT (286 atoms): 69 s on one shared H100.", "r²SCAN single point in our DFT code, 4 runs (286 atoms): 55 to 79 s each on 16 vCPUs (Intel Xeon).", "r²SCAN relaxation of a reaction's end in our DFT code, 7 runs (284 to 286 atoms): 105 to 370 s each on 16 vCPUs (AMD EPYC, Intel Xeon).", "r²SCAN elastic band in our DFT code (286 atoms): 1,599 s on 16 vCPUs (Intel Xeon).", "HSE06 relaxation in our DFT code (285 atoms): 322 s on 16 vCPUs (AMD EPYC).", "HSE06 single point with a search for lower states in our DFT code (285 atoms): 36 s on one H200.", "HSE06 relaxation of a reaction's end in our DFT code, 3 runs (284 to 286 atoms): 333 to 797 s each on 16 vCPUs (AMD EPYC, AMD EPYC 9755, Intel Xeon).", "HSE06 elastic band in our DFT code (286 atoms): 3,652 s on 32 vCPUs (AMD EPYC).", "HSE06 single point with a search for lower states in our DFT code, 4 runs (284 to 286 atoms): 662 to 1,254 s each on 32 vCPUs (AMD EPYC, AMD EPYC 9755, Intel Xeon).", "HISS single point with a search for lower states in our DFT code, 4 runs (284 to 286 atoms): 593 to 1,110 s each on 32 vCPUs (AMD EPYC, AMD EPYC 9755, Intel Xeon).", "HISS single point with a search for lower states in our DFT code (285 atoms): 59 s on one H200.", "RPBE single point with a search for lower states in our DFT code, 5 runs (284 to 286 atoms): 96 to 152 s each on 16 vCPUs (AMD EPYC, Intel Xeon).", "r²SCAN+rVV10 single point with a search for lower states in our DFT code, 5 runs (284 to 286 atoms): 149 to 569 s each on 16 vCPUs (AMD EPYC, Intel Xeon).", "r²SCAN displacements of hydrogen in our DFT code, 3 runs (286 atoms): 443 to 1,236 s each on 16 vCPUs (AMD EPYC, AMD EPYC 9755, Intel Xeon)."]}